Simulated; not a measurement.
{"film": "amorphous InGaZnO₄ (cooled at 270 K/ps)", "defect": "one added H", "method": "Plane-wave PAW DFT in VASP 6.6.1, with the potentials In_d, Ga_d_GW, Zn, O and H, at 450 eV, in a periodic amorphous cell of about 72 metal atoms, made self-consistent at the one k-point (¼, ¼, ¼). Each run begins with a rough one in PBEsol, which in a charged cell gives a BRMIX warning, as it starts from neutral atoms. Every run is a single point at a structure that r²SCAN relaxed in our DFT code, in a cell that a learned potential had quenched. A defect's structure is a minimum from a search about one site. It needn't be the lowest there, nor its charge the stable one. The cell has one defect for about 100 O, and a uniform background cancels any charge. Its O are matched to the perfect film's by the least movement, which also names any vacant site, and a distance from the defect is from the nearest of that site and its H. r²SCAN and LAK are meta-GGAs, and HSE06 is a screened hybrid. A quadrupole coupling, as NMR sees it, is C_Q = eQV_zz/h, where V_zz is the largest principal value in size of the electric field gradient at the nucleus, with the atoms at rest and no spin. η is that tensor's asymmetry, from 0 to 1, and near 1 the sign of C_Q means little. Q is 2.85783 for ²H, −25.58 for ¹⁷O, 772 for ¹¹⁵In, 107 for ⁷¹Ga and 122 for ⁶⁷Zn, in mb (Pyykkö, Mol. Phys. 116, 1328, 2018), the last good to 8%. The cores are frozen, so their polarisation is left out. The atoms described are any H, any hydroxyl's O, the nearest metal to any H on metal and, where electrons are trapped, the nearby metal or pair of metals whose spheres gain most s electrons in r²SCAN. Beside an H, those must also match the metals that hold the electrons in our DFT code. If that leaves no O or no metal, the most changed one is added, which is that within 4 Å whose 1s level the defect moves most, up or down. In, Ga and Zn count as bonded to O within 2.65, 2.35 and 2.5 Å, and to H within 2.45, 2.2 and 2.25, and H to O within 1.3.", "film's_making": "The film is modelled by 8 cubic, periodic and stoichiometric cells of 168 atoms, with no surface and no hydrogen of their own. A learned potential cooled each from a melt, at 270 K/ps from 1,900 to 700 K, at no pressure. r²SCAN relaxed the cells to zero pressure, though a cube keeps a shear stress of about 1 GPa, and aged them: it put a vacancy (neutral, and +2) or a proton at each O, or a hydride beside each metal atom, relaxed, undid that and relaxed again, and kept any form that was over 0.04 eV lower with no O–O or metal–metal bond. A wider search can still find lower ones. A sputtered or ALD film isn't made so, and its structure may differ.", "known_errors": "Against PySCF's r²SCAN with all electrons in 11 small molecules, the gradients at In, Ga and Zn were on average 10 to 12% too small with the usual potentials, and 2 to 4% with semicore ones, which free the next s and p shells. With either they were about 4% too small at O, and 3% too large at H. In four cells of amorphous InGaZnO₄, semicore potentials raised In's by 10%, Ga's by 9% and Zn's by 4%. No value here is corrected for that. In five defects' cells with the usual potentials, a cutoff of 600 eV or four k-points moved an element's in r²SCAN by under 1% on average. No larger cell was tried, and no second code has repeated a film.", "lab_check": "Against seven measured couplings of Zn, Ga and O in crystalline oxides and hydroxides, r²SCAN's median miss was 20%, which misses our bar of 15%, LAK's 20% and HSE06's 18%. r²SCAN's were 20 to 26% too small at three Ga, 43% at the one Zn, and up to 17% too large at three O. With semicore potentials, which we tried afterwards, its median miss was 18%. We found none at In or H, or in a film.", "series": "Quadrupole couplings: added H atoms in amorphous InGaZnO₄ (cooled at 270 K/ps)", "cell": {"name": "cell 5, site 112", "atoms_with_no_defect": "In24 Ga24 Zn24 O96", "side_Å": 12.91, "film's_density_g/cm³": 5.75}, "charge": "−1", "hydrogen_is": "H on metal", "atoms_within_4_Å_of_the_defect_or_described_below,_by_their_numbers_in_this_cell,_xyz_in_Å": "H 168: 0.00 0.00 0.00; Zn 66: -0.20 0.63 -1.45; In 8: 1.32 -0.74 1.03; O 74: -0.55 -0.87 2.31; O 90: 1.54 1.28 1.62; O 92: 0.09 -1.18 -2.32; O 160: -0.80 2.76 -0.13; O 79: -2.07 0.65 -1.95; O 80: 1.12 -2.76 0.19; Zn 67: 1.03 2.78 0.51; Ga 34: -1.89 -1.95 1.65; O 162: 0.59 2.16 -2.27; In 15: -0.39 -2.99 -1.39; Ga 39: -3.26 0.35 -0.67; O 124: 3.28 -0.78 0.09; O 112: -3.21 -0.79 0.90; O 118: -1.79 -3.05 0.20; Ga 38: -2.15 2.97 1.08; O 81: -2.19 1.88 2.67; Zn 63: -1.77 -0.41 -3.55", "about_this_form": ["The perfect film here is a lower form of the cell, to which the search for this defect led.", "This form came from a search for H on metal, which usually isn't the lowest at this charge: in r²SCAN a hydroxyl beside a metal–metal bond is often lower.", "The film doesn't go back once this defect is undone, so its changes include a lasting rearrangement."], "nuclei": [{"nucleus": "²H of atom 168", "is": "an H on metal", "neighbours_(and_how_many_O_each_metal_has)": "Zn at 1.59 Å (3 O), In at 1.83 Å (5 O); nearest O at 2.53 and 2.58 Å", "C_Q_MHz": {"r²SCAN": 0.092, "LAK": 0.094, "HSE06": 0.094}, "η": {"r²SCAN": 0.14, "LAK": 0.14, "HSE06": 0.15}}, {"nucleus": "¹⁷O of atom 92", "is": "the most changed O within 4 Å", "neighbours_(and_how_many_O_each_metal_has)": "Zn at 1.91 Å (5 O), Zn at 2.03 Å (3 O), In at 2.09 Å (5 O), Zn at 2.36 Å (5 O)", "from_the_defect_Å": 2.6, "in_the_perfect_film": "Zn at 1.98 Å (4 O), Zn at 2.06 Å (4 O), In at 2.23 Å (6 O), In at 2.23 Å (6 O)", "moved_from_there_Å": 1.17, "in_the_perfect_film_in_r²SCAN": {"C_Q_MHz": -2.55, "η": 0.73}, "C_Q_MHz": {"r²SCAN": 3.84, "LAK": 3.65, "HSE06": 3.98}, "η": {"r²SCAN": 0.51, "LAK": 0.49, "HSE06": 0.53}}, {"nucleus": "⁶⁷Zn of atom 66", "is": "the nearest metal to an H on metal", "neighbours": "O at 1.92, 1.94 and 2.03 Å; H at 1.59 Å; nearest metal Zn at 2.82 Å", "from_the_defect_Å": 1.59, "in_the_perfect_film": "O at 1.89, 1.92, 1.97 and 1.98 Å; nearest metal Zn at 2.82 Å", "moved_from_there_Å": 0.45, "in_the_perfect_film_in_r²SCAN": {"C_Q_MHz": 27.2, "η": 0.35}, "C_Q_MHz": {"r²SCAN": 15.5, "LAK": 15.6, "HSE06": 16.1}, "η": {"r²SCAN": 0.78, "LAK": 0.82, "HSE06": 0.77}}], "other_atoms_within_4_Å": {"columns": "the atom (and its neighbours), its distance from the defect in Å, C_Q in MHz in the perfect film in r²SCAN, the same here in r²SCAN, LAK and HSE06, and η here in r²SCAN", "rows": ["In 8 (5 O and 1 H, was 6 O) 1.83 214 169 166 176 0.40", "O 74 (In2Ga) 2.53 5.43 6.02 5.74 6.24 0.36", "O 90 (InGaZn) 2.58 5.74 5.45 5.14 5.64 0.15", "O 160 (InGaZn, was GaZn2) 2.88 -4.24 4.04 3.92 -4.18 0.98", "O 79 (GaZn2) 2.92 -4.52 -4.56 -4.26 -4.75 0.62", "O 80 (In2Ga) 2.98 4.28 4.80 4.48 5.00 0.40", "Zn 67 (4 O, was 5 O) 3.00 30.5 35.3 35.9 35.8 0.40", "Ga 34 (4 O) 3.17 -16.9 -21.0 -21.1 -22.0 0.25", "O 162 (In2Zn, was In2Zn2) 3.19 2.79 4.18 3.85 4.42 0.68", "In 15 (5 O, was 6 O) 3.32 257 260 257 275 0.54", "Ga 39 (4 O) 3.34 27.2 26.3 26.4 27.5 0.76", "O 124 (In2Ga) 3.37 6.03 5.89 5.44 6.17 0.29", "O 112 (In2Ga2) 3.42 -2.68 -3.03 -2.89 -3.10 0.48", "O 118 (InGaZn) 3.54 5.34 4.25 3.89 4.48 0.38", "Ga 38 (5 O) 3.82 -16.2 -14.4 -14.5 -15.1 0.61", "O 81 (In2GaZn) 3.93 2.55 2.96 2.68 3.19 0.90", "Zn 63 (5 O, was 4 O) 3.99 23.1 19.1 19.4 19.5 0.36"]}, "run_times": ["r²SCAN ground state, with core levels and field gradients, in VASP, 2 runs (168 to 169 atoms): 787 to 888 s each on 16 vCPUs (AMD EPYC, Intel Xeon).", "LAK ground state, with core levels and field gradients, in VASP (169 atoms): 787 s on 16 vCPUs (Intel Xeon).", "HSE06 ground state, with core levels and field gradients, in VASP (169 atoms): 3,588 s on 16 vCPUs (Intel Xeon)."]}